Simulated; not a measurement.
{"formula": "Au4Si", "space_group": "Im-3m", "property": "relaxed structure and formation energy", "method": {"name": "r²SCAN", "program": "dft", "known_error": "On alloys and other crystals with few anions or none in our tests, it missed measured formation enthalpies by 0.05 eV per atom and volumes by 1.5% on average. Its competing phases and elements may have used any of our builds. Put on one zero, their energies agreed within 0.13 meV per atom in nine of ten, but about one magnetic run in fifty ended in another state."}, "notes": ["A learned potential took the relaxation's first steps, and DFT finished it. No distortion of lower symmetry was looked for, except any that an order of spins or orbitals brings, so the crystal may be unstable against one.", "The values with spin–orbit coupling rest on a further run, with no atom moved. All the others leave it out.", "The hull is built from a list of measured and predicted phases of these elements, in the same method. Most of those were relaxed by a learned potential and then loosely by DFT, which in a few left the potential's cell as it was.", "In our tests the cohesive energies of 22 transition metals missed by 0.4 eV per atom on average, and a compound carries its elements' errors in proportion.", "The formation energy is relative to fcc Au and diamond Si."], "caution": "Some of these results are doubtful; see the notes after them.", "structure": {"cell": {"a": 5.784}, "sites": [["Au", "8c", 0.25, 0.25, 0.25], ["Si", "2a", 0, 0, 0]], "relaxed_in": "r²SCAN", "before_relaxation": {"source": "a calculated one from the Open Quantum Materials Database", "space_group": "Im-3m", "cell": {"a": 5.84}, "sites": [["Au", "8c", 0.25, 0.25, 0.25], ["Si", "2a", 0, 0, 0]]}}, "values": {"formation_energy_eV_per_atom": 0.004, "energy_above_hull_meV_per_atom": 23, "cohesive_energy_eV_per_atom": 3.67, "band_gap_eV": 0.0, "states_at_fermi_level_per_eV_per_atom": 0.08, "unenhanced_sommerfeld_coefficient_mJ_per_K2_per_mol_of_atoms": 0.18, "density_g_per_cm3": 14.0, "volume_Å3_per_atom": 19.35, "magnetic_order": "none", "formation_energy_with_spin_orbit_eV_per_atom": 0.006, "band_gap_with_spin_orbit_eV": 0.0, "states_at_fermi_level_with_spin_orbit_per_eV_per_atom": 0.12, "dimensions_of_bonding": 3, "is_polar": false, "nearest_neighbours_Å": {"Au–Si": 2.5}, "neighbours": {"Au": "2 Si at 2.50 Å (180° apart) and 6 Au at 2.89 Å", "Si": "8 Au at 2.50 Å [cube]"}, "lowest_mixture_of_other_formulas": [{"formula": "Au", "share_of_atoms": 0.6}, {"formula": "AuSi", "space_group": "Cmcm", "share_of_atoms": 0.4, "formation_energy_eV_per_atom": -0.011, "structure_is_from": "OQMD"}], "energy_above_that_mixture_meV_per_atom": 8}, "notes_on_the_results": {"notes": ["The states at the Fermi level are averaged over about 0.1 eV. Its bands overlap so little that this average may be what gives it most of them, so they and the Sommerfeld coefficient are only rough.", "The crystal lies 23 meV per atom above another structure of this formula, one from OQMD in space group I-42m. That structure has a formation energy of −0.019 eV per atom and 18.1 Å³ per atom, and is listed with 5 atoms in its primitive cell. On its own mesh of k-points, that structure's gap is zero in r²SCAN.", "No lower state came from starting with parallel spins.", "It has no gap, as the valence and conduction bands overlap, by at least 0.16 eV.", "With spin–orbit coupling it has no gap, as the valence and conduction bands overlap by at least 0.23 eV. Without it there is none, as they overlap by at least 0.16 eV. The two overlaps come from different k-points, so a change in them needn't all be the coupling's.", "Its bands, in r²SCAN, touch or overlap only slightly, and that functional can close a real gap."]}, "run_times": {"relaxation_and_ground_state": ["The learned potential PET-MAD, first guess at the structure, which DFT may not use (5 atoms): 12 s on 4 vCPUs (AMD EPYC).", "r²SCAN single point, 5 runs (5 atoms): from 4 s (7×7×7 k-mesh, light settings) to 7 s (7×7×7 k-mesh, spin-polarised, light settings) on 4 vCPUs (Intel Xeon), summing to 31 s.", "r²SCAN relaxation (5 atoms, 8×8×8 k-mesh, 5 steps): 11 s on 4 vCPUs (Intel Xeon).", "r²SCAN single point with band energies, 3 runs (5 atoms, 8×8×8 k-mesh): from 12 s (bands at 26 k-points) to 14 s (bands at 256 k-points) on 4 vCPUs (Intel Xeon), summing to 40 s.", "r²SCAN single point with density of states (5 atoms, 6×6×6 k-mesh, 12×12×12 k-mesh for the density of states): 14 s on 4 vCPUs (Intel Xeon).", "r²SCAN+SOC single point with density of states (5 atoms, 6×6×6 k-mesh, 12×12×12 k-mesh for the density of states): 6 s on 16 vCPUs (AMD EPYC).", "r²SCAN+SOC single point with band energies (5 atoms, 6×6×6 k-mesh, bands at 8 k-points): 13 s on 4 vCPUs (Intel Xeon).", "Together these used 9.7 vCPU-minutes."]}}